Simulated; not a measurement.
{"formula": "Ta6NbRu5", "space_group": "Immm", "property": "plasma frequency and Fermi velocity", "method": {"name": "r²SCAN", "program": "The DFT code and BoltzTraP2 26.3.1", "known_error": "In our tests on 28 metals, its plasma frequencies missed the measured ones by 13% in the median and were mostly too high, most of all in the magnets Fe and FeSn, at 1.7 and 2.6 times the measured."}, "notes": ["BoltzTraP2 interpolated the bands from 1178 irreducible k-points. The sums over the Fermi surface are at 300 K, without spin–orbit coupling. The plasma frequency is Drude's, unscreened. All electrons are taken to have one mean free path λ, which isn't calculated. Correlations that make electrons heavier are left out."], "values": {"plasma_frequency_eV": 3.69, "rms_fermi_velocity_1e5_m_per_s": 3.49, "resistivity_times_mean_free_path_1e-16_ohm_m2": 13.6, "lowest_plasma_frequency_eV": 3.12, "highest_plasma_frequency_eV": 4.46, "resistivity_times_mean_free_path_along_best_axis_1e-16_ohm_m2": 9.12, "resistivity_times_mean_free_path_along_worst_axis_1e-16_ohm_m2": 19.4}, "structure": {"cell": {"a": 4.44, "b": 6.455, "c": 13.372}, "sites": [["Ta", "4g", 0, 0.2489, 0], ["Ta", "8l", 0, 0.2521, 0.3338], ["Nb", "2b", 0, 0.5, 0.5], ["Ru", "2c", 0.5, 0.5, 0], ["Ru", "4i", 0, 0, 0.1733], ["Ru", "4j", 0.5, 0, 0.3357]], "relaxed_in": "r²SCAN", "starting_structure": "a calculated one from the Alexandria database"}, "ground_state": {"method": "r²SCAN", "program": "dft", "energy_above_hull_meV_per_atom": 25, "magnetic_order": "none"}, "notes_on_the_results": {"notes": ["The plasma frequency is 4.46 eV along b, 3.37 along a and 3.12 along c, with a root mean square of 3.69. On their own k-mesh, these sums have 0.69 states per eV and atom at the Fermi level.", "The resistivity times λ is 9.12 × 10⁻¹⁶ Ω m² along b, 16.7 along a and 19.4 along c, with a harmonic mean of 13.6."]}, "run_times": {"this_property": ["r²SCAN single point with band energies, 8 runs (12 atoms, 243 k-points): from 12 s (bands at 77 k-points) to 24 s (bands at 589 k-points) on 16 vCPUs (AMD EPYC), summing to 2.5 min.", "BoltzTraP2, band interpolation and Boltzmann transport, 4 runs (12 atoms): from 5 s (9 bands, 77 irreducible k-points) to 16 s (10 bands, 1,178 irreducible k-points) on 4 vCPUs (AMD EPYC), summing to 35 s.", "Together these used 43 vCPU-minutes."]}}